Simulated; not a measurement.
{"formula": "NaAg2SbS4", "space_group": "I-42m", "property": "effective masses", "method": {"name": "r²SCAN+rVV10 without spin–orbit coupling or phonons, as the bare bands' conductivity masses, averaged over each edge's carriers at 300 K", "program": "The DFT code and BoltzTraP2 26.3.1"}, "notes": ["A carrier's mass is the harmonic mean over directions.", "The distance to the next band is the least at one k-point, among the states within 0.1 eV of the edge.", "Coordinates of k are in the reciprocal axes of the conventional cell.", "The remaining notes are on the crystal's structure and ground state.", "r²SCAN+rVV10 puts Cu's and Ag's filled d levels too high, so such a compound's gap is typically 0.6 to 1.1 eV too narrow, and can close."], "caution": "Some of these results are doubtful; see the notes after them.", "values": {"electron_mass_mₑ": 0.26, "electron_masses_by_direction_mₑ": {"in the ab plane": 0.28, "along c": 0.22}, "electron_density_of_states_mass_mₑ": 0.24, "effective_density_of_conduction_states_at_300_K_per_cm3": 3e+18, "conduction_bottom_at": "Γ", "distance_to_the_next_conduction_band_eV": 1.88, "hole_mass_mₑ": 0.98, "hole_masses_by_direction_mₑ": {"in the ab plane": 1.2, "along c": 0.71}, "hole_density_of_states_mass_mₑ": 1.6, "effective_density_of_valence_states_at_300_K_per_cm3": 5e+19, "valence_top_at": "zone-boundary point k = (0.5, 0.5, 0)", "distance_to_the_next_valence_band_eV": 0.1}, "structure": {"cell": {"a": 6.232, "c": 10.216}, "sites": [["Na", "2a", 0, 0, 0], ["Ag", "4d", 0, 0.5, 0.25], ["Sb", "2b", 0, 0, 0.5], ["S", "8i", 0.2209, 0.2209, 0.3701]], "relaxed_in": "r²SCAN+rVV10", "starting_structure": "a calculated one from the Alexandria database"}, "ground_state": {"method": "r²SCAN+rVV10", "program": "dft", "energy_above_hull_meV_per_atom": 46, "magnetic_order": "none"}, "notes_on_the_results": {"notes": ["HSE06 puts the valence top at Γ, so the holes' masses may differ from these.", "The gap of these bands, 1.07 eV, is well under HSE06's with spin–orbit coupling, 1.83, so a light band's mass is probably too light."], "on_the_method": {"known_error": "These bands' gap is far from HSE06's, which our tests don't cover, and a light band's mass can then be off by a factor of two or more."}}, "run_times": {"this_property": ["r²SCAN+rVV10 single point with band energies, 2 runs (8 atoms, 75 k-points): 12 s (bands at 30 k-points) and 23 s (bands at 49 k-points) on 4 vCPUs (Intel Xeon).", "r²SCAN+rVV10 single point with band energies, 4 runs (8 atoms, 75 k-points): from 16 s (bands at 175 k-points) to 21 s (bands at 320 k-points) on 16 vCPUs (Intel Xeon), summing to 72 s.", "BoltzTraP2, band interpolation and Boltzmann transport (8 atoms, 4 bands, 479 irreducible k-points): 15 s on 4 vCPUs (AMD EPYC).", "Together these used 23 vCPU-minutes."]}}